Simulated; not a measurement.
{"material": "amorphous SiO₂/largely crystalline HfO₂ with an oxide layer of 50% Ga and 50% Y", "family": "dipole layers between amorphous silica and largely crystalline hafnia", "design": {"dopant": "Ga", "codopant": "Y", "share": 50}, "added_cations_1e14_per_cm2": {"Ga": 3.63, "Y": 3.63}, "method": "Learned potentials made this structure. NEP89 quenched the two films, and PET-MAD relaxed them, and then, with every mass set to 25 u, melted the middle of the stack at 5000 K, held it at 3200 K for 4.5 ps, cooled it to 1400 K in 9 ps and then to 100 K, and relaxed it. r²SCAN at 500 eV (PAW, Γ point, dipole correction) then relaxed it for up to 12 steps, towards 0.12 eV/Å. Atoms tagged 0 stayed where the potentials put them, and those tagged 2 moved as one body. The undoped stacks' and crystalline oxides' values were calculated beforehand in the DFT code, with the same PAW files. A threshold shift is the vacuum step of a blank, which is the same stack with a layer of HfO₂, less this stack's.", "check_against_measurements": "This method missed its check: for six elements, differences between mean shifts were 0.32 V off, where 0.25 was allowed and predicting no change gives 0.44. That supports a large change's direction, and not its size. The other quantities are unchecked. No measured shift was compared for Ga. Measured with Y alone, in other stacks: −0.14 V for 0.1 nm of its oxide, and −0.22 V for 0.7 nm (Zheng et al., IEEE Transactions on Electron Devices, 2022).", "limits": "There is no silicon channel, gate metal or fixed charge, and the layer was put at the interface by hand. The potentials have no explicit long-range electrostatics. PET-MAD's energies favour large dipoles more than r²SCAN's do, so it probably exaggerates differences between layers. The slab's free faces can set its gap. The melt's height is fixed by an assumed volume for each oxide, which the added thickness mostly repeats.", "note": "This is one small glass. Its step scatters from glass to glass by 0.6 to 1.2 V, depending on the layer, so only the mean of many is a prediction. A state's shares are as the DFT code divides it among the atoms, and another division would give other shares.", "zero_of_the_shifts": "The blank only adds HfO₂ to HfO₂, which should shift nothing, yet its vacuum step lies 0.26 ± 0.05 V from that of the stack with no layer, for an unknown cause. So the zero of these shifts is unsure by about that much, and those from the blank were mostly more negative than the measured ones. This layer's mean shift is negative from the blank and positive from the stack with no layer, so the calculation doesn't show which way it moves a threshold.", "threshold_shift_of_all_cells_V": {"mean": -0.249, "standard_error": 0.071, "cells": 126, "mean_from_the_stack_with_no_layer": 0.009}, "r2SCAN": {"vacuum_step_hafnia_less_silica_eV": -1.818, "slab_gap_eV": 4.384, "highest_filled_state_shares": {"O": 0.94, "Si": 0.0, "Hf": 0.03, "Y": 0.01, "Ga": 0.03}, "lowest_empty_state_shares": {"O": 0.41, "Si": 0.0, "Hf": 0.58, "Y": 0.01, "Ga": 0.01}, "threshold_shift_V": 0.259, "largest_force_left_eV_per_angstrom": 2.206, "dopants": {"Ga": {"effective_coordination_number": 4.48, "oxygen_bond_angstrom": 1.891, "share_of_its_oxygens_on_Si": 0.37, "share_of_its_oxygens_on_Hf": 0.74}, "Y": {"effective_coordination_number": 5.17, "oxygen_bond_angstrom": 2.24, "share_of_its_oxygens_on_Si": 0.24, "share_of_its_oxygens_on_Hf": 0.76}}, "Si_O_Si_bridges": 43, "oxygens_on_one_Si": 10, "O_O_bonds": 0}, "structure_from_the_learned_potentials": {"cell_angstrom": [10.5, 10.5, 29.0], "elements": "O O Si O O O O Si Si O O Si O O O Si O O Si Si Si O O Si O O O Si O O Si Si O O O O O Si Si O O O Si Si O O Si O O Si O O O O O O O O O Si O Si Si O O O O Si Si O O Si O Hf O Hf O Hf Hf O O Hf Hf O O O O Hf O O O O O O O Hf O Hf O Hf O Hf O O Hf O O Hf O O O Hf O Hf O O O O O Hf O O O Hf O O O O Hf Hf O Hf Hf Hf O O O Hf O O O O O Hf O O O O Y Y O Y Ga O Y Ga O O O Ga O O Ga O", "tags": "01110100010100111001001000001100110001001010111011101010000110101111011111221112112122221122211211111212211122222222111112111212122112122221122211111111111111111111", "positions_angstrom": [[2.293, 9.936, 7.451], [8.007, 0.509, 10.014], [4.78, 7.212, 12.532], [3.485, 4.1, 13.751], [10.026, 10.475, 7.656], [1.314, 7.827, 12.018], [7.614, 9.796, 6.348], [3.198, 8.731, 6.857], [0.568, 2.601, 8.924], [3.354, 1.675, 12.833], [9.346, 1.275, 5.56], [5.838, 10.018, 12.391], [1.461, 1.271, 8.932], [9.196, 4.045, 5.691], [5.613, 3.21, 12.623], [6.418, 6.229, 10.07], [9.563, 8.915, 11.0], [6.15, 9.936, 8.503], [1.002, 10.329, 8.351], [6.976, 3.779, 11.955], [3.392, 6.002, 7.733], [3.493, 7.612, 8.01], [7.728, 4.528, 13.199], [0.441, 7.893, 6.057], [5.853, 1.203, 6.542], [0.282, 7.858, 7.698], [1.754, 5.787, 7.8], [6.083, 5.442, 6.999], [7.527, 7.374, 10.339], [5.555, 0.34, 11.002], [0.398, 6.431, 8.509], [9.341, 2.633, 6.48], [6.84, 4.78, 10.688], [3.666, 3.438, 10.995], [2.081, 8.043, 5.785], [0.166, 2.857, 7.382], [4.703, 9.292, 6.375], [2.867, 4.422, 10.022], [6.062, 10.117, 6.887], [10.09, 9.16, 5.475], [1.089, 5.444, 13.361], [6.029, 2.026, 9.002], [1.969, 6.352, 12.363], [9.2, 10.286, 6.251], [1.143, 9.358, 9.684], [1.472, 3.792, 9.512], [2.524, 1.288, 14.172], [9.614, 5.577, 7.913], [3.448, 1.36, 15.463], [3.993, 3.148, 12.549], [9.807, 2.42, 9.9], [6.267, 6.156, 8.442], [2.44, 5.693, 10.938], [4.55, 5.86, 6.532], [3.358, 6.74, 13.128], [10.116, 6.56, 5.545], [7.469, 5.895, 6.225], [5.995, 3.833, 7.002], [8.076, 2.392, 7.46], [6.42, 0.569, 9.66], [7.286, 9.306, 12.199], [9.087, 5.544, 6.336], [8.912, 1.528, 10.901], [3.85, 4.76, 8.703], [4.757, 8.809, 12.467], [10.317, 4.43, 15.745], [5.141, 6.641, 11.034], [0.499, 8.287, 10.689], [6.465, 2.39, 7.485], [7.845, 2.524, 11.579], [0.253, 6.795, 10.03], [8.244, 8.203, 11.541], [4.657, 4.47, 17.924], [8.212, 0.922, 19.433], [4.729, 0.649, 21.515], [8.221, 1.91, 23.094], [0.281, 7.656, 16.039], [2.718, 3.563, 18.029], [6.448, 3.369, 18.16], [6.467, 3.062, 23.523], [3.084, 10.003, 19.812], [3.272, 8.691, 17.78], [9.968, 4.496, 21.992], [8.396, 4.902, 17.8], [4.729, 5.898, 21.51], [9.974, 0.62, 23.468], [1.218, 0.654, 21.511], [4.723, 7.158, 23.091], [9.95, 10.012, 19.747], [10.121, 7.062, 18.716], [9.977, 8.311, 23.521], [8.225, 8.626, 21.708], [4.726, 8.625, 21.703], [6.3, 7.311, 19.495], [7.887, 10.244, 17.817], [4.722, 1.91, 23.094], [9.768, 0.89, 12.11], [4.658, 6.08, 19.218], [1.096, 2.264, 17.812], [9.684, 6.178, 16.578], [9.992, 2.01, 19.738], [1.219, 1.911, 23.093], [4.517, 6.953, 17.37], [1.218, 3.378, 21.701], [1.221, 7.161, 23.088], [6.51, 4.81, 19.72], [6.173, 3.621, 15.935], [9.982, 3.419, 18.363], [6.478, 0.62, 23.466], [4.721, 3.372, 21.699], [2.971, 5.869, 23.453], [9.974, 9.748, 21.995], [8.217, 5.904, 21.511], [2.97, 4.491, 21.989], [8.219, 3.377, 21.703], [1.213, 5.902, 21.508], [6.504, 2.072, 19.737], [3.09, 1.976, 19.31], [2.826, 7.281, 19.244], [10.105, 0.95, 14.051], [8.732, 7.215, 12.702], [2.972, 8.308, 23.519], [1.445, 9.827, 17.85], [8.1, 6.234, 19.342], [8.026, 7.615, 17.73], [6.472, 5.869, 23.467], [2.724, 4.346, 16.121], [6.472, 8.31, 23.525], [4.808, 0.756, 19.362], [6.477, 9.744, 21.997], [8.229, 0.653, 21.512], [1.331, 0.743, 19.322], [1.201, 6.137, 19.508], [6.47, 4.495, 21.994], [9.886, 4.788, 19.933], [9.969, 3.062, 23.521], [2.972, 0.619, 23.462], [8.223, 7.158, 23.095], [2.97, 3.06, 23.519], [5.195, 1.847, 17.662], [1.039, 4.855, 18.006], [1.224, 8.628, 21.697], [9.968, 5.87, 23.463], [2.975, 9.744, 21.994], [10.169, 10.085, 15.522], [2.89, 8.592, 15.879], [5.761, 6.59, 13.718], [1.184, 2.35, 14.305], [8.241, 3.748, 15.22], [4.578, 5.327, 15.626], [6.529, 10.016, 19.932], [5.568, 1.376, 15.53], [7.585, 6.332, 13.688], [8.127, 6.088, 15.385], [9.778, 9.152, 17.613], [1.554, 4.214, 14.661], [5.016, 9.694, 17.876], [8.486, 1.754, 14.7], [2.91, 4.748, 19.793], [6.67, 8.844, 18.383], [8.279, 2.415, 17.785], [5.839, 0.338, 13.743], [1.284, 9.141, 15.324], [1.652, 10.426, 13.947]]}, "structure_after_r2SCAN": {"cell_angstrom": [10.5, 10.5, 29.0], "elements": "O O Si O O O O Si Si O O Si O O O Si O O Si Si Si O O Si O O O Si O O Si Si O O O O O Si Si O O O Si Si O O Si O O Si O O O O O O O O O Si O Si Si O O O O Si Si O O Si O Hf O Hf O Hf Hf O O Hf Hf O O O O Hf O O O O O O O Hf O Hf O Hf O Hf O O Hf O O Hf O O O Hf O Hf O O O O O Hf O O O Hf O O O O Hf Hf O Hf Hf Hf O O O Hf O O O O O Hf O O O O Y Y O Y Ga O Y Ga O O O Ga O O Ga O", "tags": "01110100010100111001001000001100110001001010111011101010000110101111011111221112112122221122211211111212211122222222111112111212122112122221122211111111111111111111", "positions_angstrom": [[2.293, 9.936, 7.451], [8.04, 0.481, 9.912], [4.906, 7.184, 12.498], [3.57, 4.037, 13.687], [10.026, 10.475, 7.656], [1.418, 7.826, 11.982], [7.614, 9.796, 6.348], [3.198, 8.731, 6.857], [0.568, 2.601, 8.924], [3.61, 1.581, 12.754], [9.346, 1.275, 5.56], [5.945, 10.029, 12.406], [1.461, 1.271, 8.932], [9.196, 4.045, 5.691], [5.69, 3.353, 12.444], [6.52, 6.233, 10.036], [9.644, 8.934, 10.94], [6.15, 9.936, 8.503], [1.002, 10.329, 8.351], [7.103, 3.788, 11.814], [3.392, 6.002, 7.733], [3.493, 7.612, 8.01], [7.887, 4.51, 13.04], [0.441, 7.893, 6.057], [5.853, 1.203, 6.542], [0.282, 7.858, 7.698], [1.754, 5.787, 7.8], [6.083, 5.442, 6.999], [7.564, 7.437, 10.294], [5.639, 0.35, 11.027], [0.398, 6.431, 8.509], [9.341, 2.633, 6.48], [7.052, 4.784, 10.544], [3.609, 3.358, 10.95], [2.081, 8.043, 5.785], [0.166, 2.857, 7.382], [4.703, 9.292, 6.375], [2.866, 4.401, 9.999], [6.062, 10.117, 6.887], [10.09, 9.16, 5.475], [1.182, 5.449, 13.327], [6.029, 2.026, 9.002], [2.067, 6.348, 12.328], [9.2, 10.286, 6.251], [1.217, 9.341, 9.662], [1.455, 3.805, 9.511], [2.681, 1.149, 14.006], [9.614, 5.577, 7.913], [3.499, 1.132, 15.369], [4.101, 3.1, 12.456], [9.748, 2.502, 9.813], [6.267, 6.156, 8.442], [2.514, 5.692, 10.911], [4.55, 5.86, 6.532], [3.478, 6.7, 13.09], [10.116, 6.56, 5.545], [7.469, 5.895, 6.225], [5.995, 3.833, 7.002], [8.076, 2.392, 7.46], [6.438, 0.568, 9.646], [7.404, 9.355, 12.187], [9.087, 5.544, 6.336], [8.939, 1.515, 10.782], [3.85, 4.76, 8.703], [4.897, 8.779, 12.455], [10.434, 4.126, 15.48], [5.247, 6.571, 11.022], [0.569, 8.275, 10.664], [6.465, 2.39, 7.485], [7.848, 2.414, 11.545], [0.277, 6.778, 10.036], [8.318, 8.241, 11.488], [4.794, 4.895, 17.499], [8.196, 0.94, 19.023], [4.734, 0.693, 21.163], [8.226, 1.955, 22.742], [0.378, 7.608, 15.804], [3.044, 3.477, 17.814], [6.474, 3.578, 17.856], [6.472, 3.106, 23.171], [3.132, 10.014, 19.447], [3.324, 8.883, 17.502], [9.972, 4.541, 21.639], [8.465, 4.968, 17.534], [4.734, 5.943, 21.157], [9.979, 0.665, 23.116], [1.223, 0.699, 21.158], [4.728, 7.203, 22.739], [9.864, 10.04, 19.362], [10.082, 7.163, 18.471], [9.982, 8.356, 23.169], [8.23, 8.671, 21.356], [4.731, 8.67, 21.35], [6.403, 7.425, 19.46], [7.76, 10.34, 17.38], [4.727, 1.955, 22.742], [9.944, 0.87, 11.85], [4.73, 6.338, 18.943], [1.26, 2.404, 17.563], [10.005, 5.999, 16.348], [9.992, 2.01, 19.335], [1.224, 1.956, 22.74], [4.964, 7.549, 17.338], [1.223, 3.423, 21.349], [1.226, 7.206, 22.736], [6.534, 4.894, 19.412], [6.179, 3.536, 15.687], [10.048, 3.455, 17.998], [6.483, 0.665, 23.113], [4.726, 3.417, 21.347], [2.976, 5.913, 23.101], [9.979, 9.793, 21.642], [8.222, 5.949, 21.158], [2.975, 4.536, 21.636], [8.224, 3.422, 21.351], [1.218, 5.946, 21.156], [6.496, 2.129, 19.27], [2.986, 2.014, 19.323], [2.802, 7.342, 18.797], [10.258, 0.892, 13.779], [8.842, 7.238, 12.614], [2.976, 8.353, 23.167], [1.384, 9.909, 17.525], [8.14, 6.366, 19.03], [7.911, 7.724, 17.491], [6.477, 5.914, 23.115], [2.767, 4.304, 15.965], [6.476, 8.355, 23.172], [4.734, 0.928, 19.107], [6.482, 9.789, 21.644], [8.234, 0.698, 21.16], [1.273, 0.803, 18.985], [1.199, 6.189, 19.139], [6.475, 4.54, 21.641], [9.997, 4.77, 19.596], [9.974, 3.107, 23.169], [2.976, 0.664, 23.109], [8.228, 7.203, 22.743], [2.975, 3.105, 23.167], [4.716, 2.376, 17.521], [0.884, 5.101, 17.518], [1.229, 8.673, 21.345], [9.973, 5.915, 23.111], [2.98, 9.789, 21.642], [10.185, 9.949, 15.148], [2.936, 8.529, 15.641], [5.905, 6.528, 13.646], [1.37, 2.235, 14.061], [8.292, 3.614, 15.048], [4.64, 5.094, 15.149], [6.479, 10.088, 19.568], [5.581, 1.026, 15.701], [7.752, 6.294, 13.6], [8.377, 5.947, 15.218], [9.693, 9.137, 17.228], [1.578, 4.077, 14.537], [5.008, 10.16, 17.432], [8.675, 1.702, 14.387], [2.927, 4.8, 19.404], [6.53, 8.859, 18.053], [8.279, 2.506, 17.414], [5.943, 0.325, 13.779], [1.335, 9.038, 15.024], [1.794, 10.319, 13.691]]}, "run_times": ["melt and quench of 2 cells with the learned potential PET-MAD, 64 runs (164 atoms): 1,965 to 5,488 s each on 4 vCPUs (AMD EPYC, Intel Xeon).", "r²SCAN relaxation, 127 runs (164 atoms): 103 to 983 s each on 16 vCPUs (AMD EPYC, Intel Xeon).", "HSE06 single point, 4 runs (164 atoms): 441 to 606 s each on 16 vCPUs (AMD EPYC)."]}